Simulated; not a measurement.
{"formula": "BiCrSnO6", "space_group": "P4_2nm", "property": "magnetic ordering temperature, exchange couplings and magnons", "method": {"name": "r²SCAN+U (U = 1 eV on Cr) fit to collinear orders' energies, with a classical Monte Carlo", "program": "The DFT code and UppASD 6.0.2", "known_error": "On oxides and fluorides with a U it was mostly too low, and came within a quarter of the measured ordering temperature for 7 of 9 in our first test but only 1 of 11 in a second, where it gave 0.1 to 2 times the measured one, and it was far too high for a ferromagnetic iodide."}, "notes": ["These values belong to the calculated collinear order, which may well not be the real one, and another order would have others.", "The couplings are from the energies of collinear orders, with the relaxed crystal held. 12 runs were made, in cells of up to 36 atoms. The k-meshes have 50 to 100 points.", "The model leaves out anisotropy, which can hold a collinear order against a small gain.", "The Curie–Weiss temperature is much rougher than an ordering temperature, and can have the wrong sign where couplings compete.", "A coupling's neighbours are the number of such pairs that an atom of its first site has, on average.", "With the same couplings, quantum spins S would have mean-field and Curie–Weiss temperatures (S + 1)/S times as large as these classical ones.", "With a U the couplings and magnons may still be too strong. Classical spins order too low, which can hide that in the temperature.", "The values leave out spin–orbit coupling.", "The remaining notes are on the crystal's structure and ground state.", "In our tests on oxides, the gap in r²SCAN with a U missed measured ones by 0.5 eV on average, and was about as often too wide as too narrow.", "r²SCAN+U can choose the wrong magnetic order, or give one to a crystal that really has none."], "caution": "Some of these results are doubtful; see the notes after them.", "structure": {"cell": {"a": 4.735, "c": 9.557}, "sites": [["Bi", "2a", 0, 0, 0], ["Cr", "2a", 0, 0, 0.3334], ["Sn", "2a", 0, 0, 0.6674], ["O", "4c", 0.1861, 0.1861, 0.4964], ["O", "4c", 0.1921, 0.1921, 0.1744], ["O", "4c", 0.2016, 0.2016, 0.8306]], "relaxed_in": "r²SCAN+U (U = 1 eV on Cr)", "starting_structure": "a calculated one from the Alexandria database"}, "values": {"neel_temperature_K": null, "mean_field_temperature_K": null, "curie_weiss_temperature_K": -29, "model_keeps_the_order": false, "magnon_bandwidth_meV": null, "mean_spins_with_what_they_induce_μB": {"Cr": 3.0}, "chief_couplings": [{"pair": "Cr–Cr", "distance_Å": 4.74, "neighbours": 4, "spins": "opposed", "J_meV": -0.18}, {"pair": "Cr–Cr", "distance_Å": 5.83, "neighbours": 4, "spins": "opposed", "J_meV": -1.14}, {"pair": "Cr–Cr", "distance_Å": 5.83, "neighbours": 4, "spins": "parallel", "J_meV": -0.05}, {"pair": "Cr–Cr", "distance_Å": 6.7, "neighbours": 2, "spins": "parallel", "J_meV": -1.06}]}, "ground_state": {"method": "r²SCAN+U", "program": "dft", "energy_above_hull_meV_per_atom": 82, "magnetic_order": "antiferromagnetic"}, "notes_on_the_results": {"notes": ["They are fitted to E = −Σ J e·e over pairs of unit vectors, so a positive J favours parallel spins. There are 4 couplings, out to 6.7 Å, which take in those of longer bonds. The fit misses the energies by 0.08 meV per spin, where those energies span 5.4 meV per spin. So large a misfit could hide weak couplings that matter, so the results are rough.", "All of one atom's couplings add up to: Cr +2.97 meV. In such a sum each counts as positive where it favours this order. In the model, parallel spins lie 5.3 meV per spin above this order, with the structure held.", "Cooled in UppASD, the model ends in a spiral or canted state, 0.23 meV per spin below this order. That gain is 13.5% of the cooled state's energy. In that state the Cr–Cr pairs at 5.83 Å that are opposed in this order have a mean cosine of −0.60, and the Cr–Cr pairs at 6.70 Å that are parallel in this order have a mean cosine of −0.26.", "In a classical Monte Carlo (UppASD) the cooled state orders at 3.8 K, against 13 K in mean field. Since that state isn't the collinear order that was calculated, neither of its temperatures is given as a value.", "The remaining notes are on the crystal's structure and ground state.", "The ground state's band edges weren't searched for again with spin–orbit coupling, so its gap with that may be too wide."]}, "run_times": {"this_property": ["r²SCAN+U single point, 10 runs (36 atoms, spin-polarised): from 15 s (50 k-points) to 48 s (54 k-points) on 16 vCPUs (AMD EPYC), summing to 4.5 min.", "r²SCAN+U single point, 2 runs (18 atoms, 100 k-points, spin-polarised): 43 to 59 s each on 4 vCPUs (AMD EPYC).", "UppASD, classical Heisenberg Monte Carlo temperature scan with the model's ground state (4 spins and 28 couplings per cell, supercells of some thousands of spins): 23 s on 16 vCPUs (Intel Xeon).", "Together these used 84 vCPU-minutes."]}}